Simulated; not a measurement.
{"property": "XPS core-level shifts at a defect", "host": "β-Ga₂O₃", "formula": "Ga2O3", "space_group": "C2/m", "defect": "a vacancy of Ga next to an interstitial H", "symbol": "v_Ga–H_i(-2)", "charge": -2, "series": ["Core-level shifts of the host's atoms around an interstitial guest next to a vacancy of Ga in β-Ga₂O₃"], "method": "Every value is calculated by DFT, and not measured, in the plane-wave PAW program VASP 6.6.1. The cell has 170 sites, on a lattice from r²SCAN in our DFT code, with one mean-value k-point, a cutoff of 410 eV, a finer grid for the density than usual and the PAW files Ga_d_GW, H and O. The start is the lowest state of this charge in an earlier search of many sites, shapes and spins, in r²SCAN and HSE06. Its relaxation is in the meta-GGA r²SCAN, as a closed shell. That state's bonds, charges and core levels are used to choose at most three atoms, within 5.5 Å of the defect. On that structure, r²SCAN, the screened hybrid HSE06 and the GGA PBEsol give each one's binding energy as the difference of two total energies (ΔSCF), without and with a whole core hole. Its electron leaves the cell, the valence electrons relax, and the atoms and the other core electrons are held. The hole has no spin, and there is no spin–orbit coupling. Such an energy holds a constant of the PAW file, so only its shift is given, from a reference in the same supercell. Our own code aligns each cell with the perfect one by its far atoms' core levels, and takes out the potential of a charged defect's images, as Kumagai and Oba's point charges (Phys. Rev. B 89, 195205) in the crystal's calculated static permittivity. Bader charges are from critic2, with the smooth valence density summed in the whole density's basins, so they can differ from all-electron ones. The warm-ups start from neutral atoms' density, which in a charged cell draws a harmless warning from VASP's mixer (BRMIX).", "definitions": "A positive shift is to a higher binding energy. It's that between two peaks of one sample, with one Fermi level, in the limit of few defects. A defect that moves the Fermi level also moves all the peaks together, which isn't counted. A charged defect's own potential is counted, with no screening by free carriers or by a nearby defect of the other sign. The initial-state part is from the Kohn–Sham core level in the ground state, and the screening part is the rest, which is negative where the electrons screen the hole better than at the reference. The final state is the one that an SCF with a closed shell reached, and there are no satellites, widths or intensities. Few atoms lie beside a dilute defect, so a shift doesn't show that its peak could be seen. A small v is a vacancy.", "lab_check": "This method missed its lab check, whose mark was a mean miss of 25%. On 36 shifts of a host's atom with one or two known bonds changed, r²SCAN's mean miss was 0.63 eV, or 56% of the measured shifts' mean size (59% in HSE06 and 52% in PBEsol). Of the 34 that were measured at 0.3 eV or more, it gave 33 the right sign and 1 almost no shift, but it gave the smaller shift of Si–H in silicon the wrong sign. All are lines of O, C, Si, Ge or As, so no metal's line was checked, and none was measured at a lone defect in a bulk crystal. They are of the same bond at a surface, at an interface or in a film, where its strain, screening and charge differ. Our shift was too large in 13 of the 14 where our defect was charged (mostly O–H), and too small in 15 of the 22 where it was neutral. On 6 shifts between two forms of a guest, mostly in heavily doped or implanted samples, r²SCAN's mean miss was 2.55 eV (89%), with every sign right. Most of that miss is from two shifts in SiO₂ between forms of opposite charge, which it made about 2.5 times too large.", "known_error": "In our tests in r²SCAN, a cell about twice as large moved 35 shifts at 16 charged defects by a mean 0.02 eV (1.5% of their mean size) and at most 0.08, and 12 shifts at 6 neutral ones by a mean 0.04 eV (6%) and at most 0.15, at a deep defect in silicon. A cutoff of 600 eV with harder PAW files for the light elements moved 20 shifts by a mean 0.01 eV (0.7%). Like atoms' core levels in the perfect cells differ by up to 0.04 eV, and mostly by under 0.01, so a shift of under 0.1 eV means little. Searching 61 defects again, with three times the random moves, found a lower state at 7 of their 183 stable charges (4%).", "notes": ["H has no core level."], "lines": [{"line": "Ga 2p", "atom": "Ga2", "which": "part of the defect itself, on no site of Ga's own or sharing one", "neighbours_in_r²SCAN": "6 O at 1.94 to 2.02 Å", "Bader_charge_in_r²SCAN_e": 1.99, "against": "the mean line of Ga's sites in the perfect crystal", "shift_eV": {"r²SCAN": -0.74, "HSE06": -0.75, "PBEsol": -0.75}, "agreement_between_methods": "The three methods agree on the sign. They span 0.01 eV, or 1% of their mean size.", "parts_in_r²SCAN_eV": {"initial_state": -0.75, "screening": 0.01}, "alignment_and_images_included_in_r²SCAN_eV": -0.64, "reference_sites_in_r²SCAN": [{"share": 0.5, "neighbours": "4 O at 1.84 to 1.87 Å", "Bader_charge_e": 1.91, "shift_from_the_mean_eV": 0.04}, {"share": 0.5, "neighbours": "6 O at 1.94 to 2.08 Å", "Bader_charge_e": 2.0, "shift_from_the_mean_eV": -0.04}]}, {"line": "O 1s", "atom": "O4", "which": "an O that is bonded to H, and is on or near a site of its own, 1.0 Å from the nearest part of the defect", "neighbours_in_r²SCAN": "1 H at 0.97 Å and 2 Ga at 1.94 Å", "Bader_charge_in_r²SCAN_e": -1.31, "against": "the line of O on the same kind of site in the perfect crystal", "shift_eV": {"r²SCAN": 0.64, "HSE06": 0.64, "PBEsol": 0.5}, "shift_from_the_mean_line_of_all_its_sites_eV": {"r²SCAN": 0.42, "HSE06": 0.41, "PBEsol": 0.28}, "agreement_between_methods": "The three methods agree on the sign. They span 0.14 eV, or 24% of their mean size.", "parts_in_r²SCAN_eV": {"initial_state": -0.01, "screening": 0.65}, "alignment_and_images_included_in_r²SCAN_eV": -0.59, "reference_sites_in_r²SCAN": [{"share": 0.33, "neighbours": "4 Ga at 1.87 to 2.08 Å", "Bader_charge_e": -1.31, "shift_from_the_mean_eV": 0.1}, {"share": 0.33, "neighbours": "3 Ga at 1.84 to 1.94 Å", "Bader_charge_e": -1.3, "shift_from_the_mean_eV": 0.12}, {"is_this_atom's": true, "share": 0.33, "neighbours": "3 Ga at 1.84 to 1.94 Å", "Bader_charge_e": -1.3, "shift_from_the_mean_eV": -0.22}]}, {"line": "O 1s", "atom": "O15", "which": "of the O at and around the defect, the one with the largest initial-state shift, which is on or near a site of its own, 2.0 Å from the nearest part of the defect", "neighbours_in_r²SCAN": "3 Ga at 1.89 to 1.94 Å", "Bader_charge_in_r²SCAN_e": -1.27, "against": "the line of O on the same kind of site in the perfect crystal", "shift_eV": {"r²SCAN": -1.83, "HSE06": -1.85, "PBEsol": -1.75}, "shift_from_the_mean_line_of_all_its_sites_eV": {"r²SCAN": -1.73, "HSE06": -1.75, "PBEsol": -1.64}, "agreement_between_methods": "The three methods agree on the sign. They span 0.10 eV, or 6% of their mean size.", "parts_in_r²SCAN_eV": {"initial_state": -1.9, "screening": 0.07}, "alignment_and_images_included_in_r²SCAN_eV": -0.56, "reference_sites_in_r²SCAN": [{"is_this_atom's": true, "share": 0.33, "neighbours": "4 Ga at 1.87 to 2.08 Å", "Bader_charge_e": -1.31, "shift_from_the_mean_eV": 0.1}, {"share": 0.33, "neighbours": "3 Ga at 1.84 to 1.94 Å", "Bader_charge_e": -1.3, "shift_from_the_mean_eV": 0.12}, {"share": 0.33, "neighbours": "3 Ga at 1.84 to 1.94 Å", "Bader_charge_e": -1.3, "shift_from_the_mean_eV": -0.22}]}], "structure_in_r²SCAN": {"shape": "One Ga lies between the sites, with 6 O at 1.88 to 2.21 Å. One Ga lies between the sites, with 6 O at 1.94 to 2.02 Å. One H lies between the sites, with 1 O at 0.97 Å. A 4-fold site of Ga is empty, 1.55 Å from the Ga, 4.50 Å from the Ga and 6.76 Å from the H. A 4-fold site of Ga is empty, 2.08 Å from the Ga, 1.82 Å from the Ga and 4.52 Å from the H. A 4-fold site of Ga is empty, 4.72 Å from the Ga, 1.79 Å from the Ga and 0.97 Å from the H. The empty site of Ga is of kind 1 of 2, which has 4 O at 1.84 to 1.87 Å in the perfect crystal. The empty site of Ga is of kind 1 of 2, which has 4 O at 1.84 to 1.87 Å in the perfect crystal. The empty site of Ga is of kind 1 of 2, which has 4 O at 1.84 to 1.87 Å in the perfect crystal.", "largest_force_eV_per_Å": 0.02, "triplet_above_the_closed_shell_at_this_structure_and_k_point_eV": 3.5, "nearest_and_most_shifted_atoms": {"columns": "atom, x, y and z (Å from the defect's middle), Bader charge (e), and initial-state shift (eV; Ga 2p and O 1s) from its own site in the perfect crystal, or for one of the defect's own atoms from its reference", "rows": ["Ga1 -0.240 -0.011 2.322 +1.95 -1.11", "Ga2 0.602 -0.001 -0.741 +1.99 -0.75", "H3 -0.090 0.035 -3.365 +0.65 –", "O4 -0.559 0.019 -4.218 -1.31 -0.01", "O5 0.238 -1.377 0.668 -1.32 -0.48", "O6 0.241 1.368 0.666 -1.32 -0.47", "O7 -1.936 -0.001 1.518 -1.29 -1.14", "O8 0.935 -1.421 -2.022 -1.31 -0.84", "O9 0.926 1.427 -2.029 -1.31 -0.84", "O10 -0.399 1.493 3.495 -1.30 -1.12", "O11 1.638 -0.011 2.775 -1.29 -1.30", "O12 -0.397 -1.512 3.500 -1.30 -1.13", "O13 -1.398 -0.005 -1.020 -1.33 -1.22", "O14 2.598 -0.004 -0.514 -1.32 -1.16", "O15 -2.890 -0.005 4.660 -1.27 -1.90", "Ga16 -0.189 1.546 -5.364 +1.99 -0.36"]}, "primitive_cell_Å": ["0.0000 3.0398 0.0000", "-1.3888 0.0000 5.6410", "6.1283 -1.5199 0.0022"], "supercell_matrix": [[-2, -2, -1], [-4, 1, 0], [1, -1, -2]], "nearest_image_Å": 12.6}, "run_times": ["r²SCAN relaxation in VASP, with core levels and a triplet's single point (170 atoms): 1,817 s on 16 vCPUs (AMD EPYC).", "r²SCAN relaxation of the perfect cell in VASP, with core levels (170 atoms): 1,010 s on 16 vCPUs (AMD EPYC).", "r²SCAN single point in VASP, and its Bader charges in critic2, 2 runs (170 atoms): 614 to 1,184 s each on 16 vCPUs (AMD EPYC).", "r²SCAN single points without a core hole and with each, in VASP, from a semilocal warm-up, 3 runs (170 atoms): 1,488 to 2,180 s each on 16 vCPUs (AMD EPYC).", "HSE06 single point without a core hole, in VASP, from a semilocal warm-up, 2 runs (170 atoms): 2,339 to 2,408 s each on 16 vCPUs (AMD EPYC).", "HSE06 single point with a core hole, in VASP, from a semilocal warm-up, 8 runs (170 atoms): 2,048 to 3,859 s each on 16 vCPUs (AMD EPYC, Intel Xeon).", "PBEsol single points without a core hole and with each, in VASP, from a semilocal warm-up, 3 runs (170 atoms): 679 to 1,633 s each on 16 vCPUs (AMD EPYC).", "PBEsol single point without a core hole, in VASP, from a semilocal warm-up (170 atoms): 371 s on 16 vCPUs (AMD EPYC)."]}